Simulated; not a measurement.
{"formula": "BiSbO4", "space_group": "C2/c", "property": "point defect", "of": {"defect": "Cr on Sb's site"}, "method": {"name": "HSE06 supercell at one k-point, with the atoms held where r²SCAN left them after a search in PBEsol, and corrected for its size", "program": "VASP 6.6.1, with our DFT code for the band gap and the permittivities, and pydefect 0.10.1 for the correction", "known_error": "Twelve levels of V to Ni in five semiconductors, none an oxide or halide, lay 0.2 eV too near the valence band on average and up to 0.75."}, "notes": ["Charges from +2 to −3 were calculated, in a supercell of 60 atoms whose images lie 9.5 Å apart. There, at one mean-value k-point, away from Γ, VASP relaxed 28 defect structures with PBEsol, and then, with r²SCAN, the best at each charge that the defect held. A relaxation stops, often at its first step in the second functional, once it is predicted to gain under 4 meV more in the first or 8 meV in the second, and that gain is counted. One that runs out of steps may have up to 50 meV left. The size correction (after Kumagai and Oba) uses a static permittivity of 15 to 25 by axis.", "Where Cr has a partly filled d or f shell, its levels are less sure, since its structures and spins come from semilocal functionals, and a hybrid too can misplace such a shell.", "Only the nearest neighbours are listed, so longer bonds may be left out.", "In such a compound of Bi, HSE06's gap may be too wide as well as too narrow, and the levels' depths err with it.", "The remaining notes are on the crystal's structure and ground state.", "With spin–orbit coupling a gap in r²SCAN is usually too narrow, so it needn't be nearer the real one than the gap without."], "caution": "Some of these results are doubtful; see the notes after them.", "values": {"host_band_gap_eV": 4.29, "stable_charges": null, "transition_levels": [{"charges": "+2/0", "above_valence_band_eV": null, "below_conduction_band_eV": null}, {"charges": "0/-1", "above_valence_band_eV": 1.11, "below_conduction_band_eV": 3.18}, {"charges": "-1/-2", "above_valence_band_eV": 1.93, "below_conduction_band_eV": 2.37}]}, "structure": {"cell": {"a": 12.056, "b": 4.917, "c": 5.507, "beta": 104.96}, "sites": [["Bi", "4e", 0, 0.2379, 0.25], ["Sb", "4c", 0.25, 0.25, 0], ["O", "8f", 0.0963, 0.0921, 0.9614], ["O", "8f", 0.1879, 0.4599, 0.6828]], "relaxed_in": "r²SCAN", "starting_structure": "a measured one from the Crystallography Open Database"}, "ground_state": {"method": "r²SCAN", "program": "our DFT code", "energy_above_hull_meV_per_atom": 0, "magnetic_order": "none"}, "notes_on_the_results": {"notes": ["VASP then ran HSE06 on six of the defect's structures and on the perfect cell, with the atoms held. Those are the states that were stable in r²SCAN or might become so, with any other spin that lay lowest in PBEsol but that neither of the two could hold, and the hybrid hasn't tested any other charge. The valence-band top is the perfect cell's highest level, moved by r²SCAN's step from its k-point to the true top, and the gap of 4.3 eV is HSE06's by our DFT code. These values leave out spin–orbit coupling, which narrows the ground state's gap by 0.19 eV.", "At a charge of +1 it was run only without spin, between two states that have spin. So a lower state there may have been missed, and the level that skips it isn't settled.", "As the Fermi level rises through the gap, the defect's charge seems to go from +2 to 0, then −1, then −2. (+2/0) isn't settled, and came out 0.74 eV above the valence-band top and 3.55 eV below the conduction-band bottom. It takes more than one electron at once, but there the charge +1 lies 0.08 eV higher, so near that a negative U isn't shown. (0/−1) lies 1.11 eV above the valence-band top and 3.18 eV below the conduction-band bottom. (−1/−2) lies 1.93 eV above the valence-band top and 2.37 eV below the conduction-band bottom.", "Counting from the valence-band top, the study from r²SCAN's energies, in the same gap, has (+2/+1) at 0.85 eV; (+1/0) at 1.40 eV; (0/−1) at 1.79 eV; (−1/−2) at 2.38 eV.", "At a charge of 0, with one unpaired electron and 80% of the atoms' spin on one Cr, it has 6 O at 1.85 to 1.93 Å, where Sb had 6 O at 1.97 to 2.00 Å. At a charge of +2, with one unpaired electron and 78% of the atoms' spin on two O, it has 6 O at 1.72 to 2.06 Å, where Sb had 6 O at 1.97 to 2.00 Å. At a charge of −1, with two unpaired electrons and 89% of the atoms' spin on one Cr, it has 6 O at 1.93 Å, where Sb had 6 O at 1.97 to 2.00 Å. At a charge of −2, with three unpaired electrons and 96% of the atoms' spin on one Cr, it has 6 O at 1.95 to 2.02 Å, where Sb had 6 O at 1.97 to 2.00 Å.", "In HSE06 some of the charge is in a band at a charge of −3, so that state is left out.", "At a charge of +2, HSE06 leaves a force of 1.0 eV/Å, net of any in the perfect cell, on an atom, so that state might gain up to some tenths of an eV by relaxing.", "The remaining notes are on the crystal's structure and ground state.", "Without spin–orbit coupling, a wide gap in r²SCAN of an oxide of Bi is typically within about 10% of the measured edge of absorption."]}, "run_times": {"this_property": ["Our DFT code, r²SCAN single point (12 atoms, 60 k-points): 7 s on 4 vCPUs (AMD EPYC).", "Our DFT code, HSE06 single point with band energies (12 atoms, 48 k-points, bands at 1 k-point): 37 s on 16 vCPUs (AMD EPYC).", "Our DFT code, r²SCAN single point with band energies (12 atoms, 120 k-points, bands at 4 k-points): 11 s on 4 vCPUs (AMD EPYC).", "Our DFT code, r²SCAN DFPT Γ-point phonons, permittivity and Born charges with their ground state (12 atoms, 60 k-points, further k-points of its own for the field's response): 15 s on 16 vCPUs (AMD EPYC).", "pydefect, finite-size charge corrections, 37 runs: 2 to 3 s each on 4 vCPUs, summing to 86 s.", "Its runs, timed or not, include those on the perfect crystal, and the semilocal search for the defect's structures."]}}